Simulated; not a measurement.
{"formula": "Y2MnSnO6", "space_group": "R3", "property": "magnetic ordering temperature, exchange couplings and magnons", "method": {"name": "r²SCAN+U (U = 1.7 eV on Mn) fit to collinear orders' energies, with a classical Monte Carlo", "program": "The DFT code and UppASD 6.0.2", "known_error": "On oxides and fluorides with a U it was mostly too low, and came within a quarter of the measured ordering temperature for 7 of 9 in our first test but only 1 of 11 in a second, where it gave 0.1 to 2 times the measured one, and it was far too high for a ferromagnetic iodide."}, "notes": ["The couplings are from the energies of collinear orders, with the relaxed crystal held. 12 runs were made, in cells of up to 40 atoms. The k-meshes have 16 to 36 points.", "The magnons are from linear spin-wave theory without anisotropy.", "The Curie–Weiss temperature is much rougher than an ordering temperature, and can have the wrong sign where couplings compete.", "A coupling's neighbours are the number of such pairs that an atom of its first site has, on average.", "With the same couplings, quantum spins S would have mean-field and Curie–Weiss temperatures (S + 1)/S times as large as these classical ones.", "With a U the couplings and magnons may still be too strong. Classical spins order too low, which can hide that in the temperature.", "The values leave out spin–orbit coupling.", "The remaining notes are on the crystal's structure and ground state.", "In our tests on oxides of divalent Mn or Ni, the gap in r²SCAN with a U was mostly too narrow, by up to 1.8 eV.", "r²SCAN+U can choose the wrong magnetic order, or give one to a crystal that really has none."], "caution": "Some of these results are doubtful; see the notes after them.", "values": {"neel_temperature_K": 2.3, "mean_field_temperature_K": 5.1, "curie_weiss_temperature_K": -13, "model_keeps_the_order": true, "magnon_bandwidth_meV": 0.97, "fastest_magnon_speed_km_per_s": 0.6, "slowest_magnon_speed_km_per_s": 0.17, "mean_spins_with_what_they_induce_μB": {"Mn": 5.0}, "chief_couplings": [{"pair": "Mn–Mn", "distance_Å": 5.59, "neighbours": 6, "spins": "67% opposed", "J_meV": -0.29}, {"pair": "Mn–Mn", "distance_Å": 5.82, "neighbours": 6, "spins": "67% opposed", "J_meV": -0.3}, {"pair": "Mn–Mn", "distance_Å": 8.07, "neighbours": 6, "spins": "parallel", "J_meV": 0.03}]}, "structure": {"cell": {"a": 5.591, "c": 14.542}, "sites": [["Y", "3a", 0, 0, 0], ["Y", "3a", 0, 0, 0.4978], ["Mn", "3a", 0, 0, 0.2219], ["Sn", "3a", 0, 0, 0.7125], ["O", "9b", 0.05, 0.3446, 0.7791], ["O", "9b", 0.0592, 0.689, 0.283]], "relaxed_in": "r²SCAN+U (U = 1.7 eV on Mn)", "starting_structure": "a calculated one from the Alexandria database"}, "ground_state": {"method": "r²SCAN+U", "program": "dft", "energy_above_hull_meV_per_atom": 59, "magnetic_order": "antiferromagnetic"}, "notes_on_the_results": {"notes": ["They are fitted to E = −Σ J e·e over pairs of unit vectors, so a positive J favours parallel spins. There are 3 couplings, out to 8.1 Å, which take in those of longer bonds. The fit misses the energies by 0.00 meV per spin, where those energies span 2.3 meV per spin.", "All of one atom's couplings add up to: Mn +1.33 meV. In such a sum each counts as positive where it favours this order. In the model, parallel spins lie 2.3 meV per spin above this order, with the structure held.", "In the model this order is stable against every small turn, so no spiral, canting or other order lies lower.", "Couplings that oppose this order cancel 47% of those that favour it. The Monte Carlo's figure is sensitive to errors in that share."]}, "run_times": {"this_property": ["r²SCAN+U single point, 10 runs (spin-polarised): from 12 s (20 atoms, 36 k-points) to 33 s (40 atoms, 3×3×3 k-mesh) on 16 vCPUs (AMD EPYC), summing to 3.3 min.", "r²SCAN+U single point, 2 runs (20 atoms, 32 k-points, spin-polarised): 15 to 17 s each on 4 vCPUs (AMD EPYC).", "UppASD, classical Heisenberg Monte Carlo temperature scan with the model's ground state and spin waves (2 spins and 18 couplings per cell, supercells of some thousands of spins): 29 s on 16 vCPUs (AMD EPYC).", "Together these used 63 vCPU-minutes."]}}